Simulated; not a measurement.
{"formula": "BaAuSi", "space_group": "P2_13", "property": "Mössbauer parameters", "of": {"nucleus": "197Au"}, "method": {"name": "r²SCAN", "program": "dft", "known_error": "Those of linear gold(I) were 11 to 38% too small, and those of square-planar gold(III) up to 1.9 mm/s off, most of all where the measured one is near zero."}, "notes": ["Spin–orbit coupling is left out, which can move the gradients at and beside Au. In our tests it moved some heavy elements' by next to nothing, and Bi's in Bi₂Se₃ by over half.", "The line was fitted to shifts from −1.47 to +2.45 mm/s, so one outside that range may be further off."], "values": {"sites": {"Au": {"isomer_shift_mm_per_s": null, "quadrupole_splitting_mm_per_s": 4.45, "Vzz_1e21_V_per_m2": 42.0, "asymmetry": 0, "Vzz_axis": "along ⟨111⟩"}}}, "structure": {"cell": {"a": 6.824}, "sites": [["Ba", "4a", 0.1123, 0.1123, 0.1123], ["Au", "4a", 0.4005, 0.4005, 0.4005], ["Si", "4a", 0.8309, 0.8309, 0.8309]], "relaxed_in": "r²SCAN", "starting_structure": "a calculated one from the Alexandria database"}, "ground_state": {"method": "r²SCAN", "program": "dft", "energy_above_hull_meV_per_atom": 13, "magnetic_order": "none"}, "notes_on_the_results": {"notes": ["The parameters are for atoms at rest. Velocities are for the γ ray of 77.3 keV. The splitting has the sign of eQVzz, for the ground level's tabulated quadrupole moment Q of +547 mb (Stone, IAEA, INDC(NDS)-0833, 2021).", "At Au the isomer shift comes out as +4.76 mm/s.", "By Löwdin's projections in the DFT code, Au's d orbitals hold 9.56 electrons, and dxy + dx²−y² − (dxz + dyz)/2 − dz² is −0.12, with z along the axis of Vzz. These counts move charge from anions to cations, so they compare only between sites with like neighbours, and to about 0.03 electron. A positive imbalance makes Vzz more positive, but uneven p orbitals, which aren't counted, often outweigh it.", "The isomer shift is against a source in Pt, from the density at the nucleus by a straight line that is fitted to the measured shifts of 12 sites. It misses those by nearly a fifth of their range, so the shift isn't given as a value."]}, "run_times": {"this_property": ["r²SCAN single point with electric field gradients (12 atoms, 686 k-points): 25 s on 4 vCPUs (Intel Xeon).", "r²SCAN single point with electric field gradients on a coarser k-mesh as a check (12 atoms, 250 k-points): 11 s on 4 vCPUs (AMD EPYC).", "r²SCAN single point (12 atoms, 250 k-points): 28 s on 4 vCPUs (AMD EPYC).", "Together these used 4.3 vCPU-minutes."]}}